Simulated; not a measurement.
{"formula": "BaMgAsF", "space_group": "P4/nmm", "property": "point defect", "of": {"defect": "Ba vacancy"}, "method": {"name": "r²SCAN supercell at one k-point, searched from several starting structures in PBEsol, corrected for its size, and set against HSE06's band edges", "program": "VASP 6.6.1, with our DFT code for the band edges and the permittivity, and pydefect 0.10.1 for the correction"}, "notes": ["Charges from +2 to −2 were calculated, in a supercell of 48 atoms whose images lie 9.8 Å apart. There, at one mean-value k-point, away from Γ, VASP relaxed 22 defect structures with PBEsol, and then, with r²SCAN, the best at each charge that the defect held. A relaxation stops, often at its first step in the second functional, once it is predicted to gain under 4 meV more in the first or 8 meV in the second, and that gain is counted. One that runs out of steps may have up to 50 meV left. The size correction (after Kumagai and Oba) uses a static permittivity of 13.1 to 13.7 by axis.", "At a charge of 0 or above, the vacancy's holes can bond the anions around it in many ways. So further starting structures brought those anions together, or moved one towards the empty site. The most promising new structures, if any, were also relaxed in r²SCAN, and count where it finds them clearly lower. A still lower one isn't ruled out.", "F₂ is taken as no richer than at 1000 K and 1 bar, and all else is at 0 K.", "Only the nearest neighbours are listed, so longer bonds may be left out.", "The remaining notes are on the crystal's structure and ground state.", "The gap in r²SCAN is typically 20 to 30% too narrow, by our tests."], "caution": "Some of these results are doubtful; see the notes after them.", "structure": {"origin_choice": 2, "cell": {"a": 4.397, "c": 9.608}, "sites": [["Ba", "2c", 0.25, 0.25, 0.346], ["Mg", "2a", 0.75, 0.25, 0], ["As", "2c", 0.25, 0.25, 0.8401], ["F", "2b", 0.75, 0.25, 0.5]], "relaxed_in": "r²SCAN", "starting_structure": "a calculated one, made by putting other elements into a structure from the Materials Project or the Crystallography Open Database and relaxing it with the learned potential PET-OMat"}, "values": {"host_band_gap_eV": 2.2, "stable_charges": [-1, -2], "further_charges_may_be_stable": true, "transition_levels": [{"charges": "-1/-2", "above_valence_band_eV": null, "below_conduction_band_eV": null}], "formation_energy_with_fermi_level_at_valence_band_top_eV": {"-1": null, "-2": 4.5}, "formation_energy_with_fermi_level_in_mid_gap_eV": 2.3, "growth_for_these_energies": {"favours_the_defect": "most", "chemical_potentials_from_elements_at_0_K_eV": {"Ba": -2.7}, "in_equilibrium_with": ["solid BaMg₂As₂ from the Materials Project", "solid BaAs₃ from the Materials Project", "solid MgF₂ from the Materials Project"]}, "opposite_growth": {"chemical_potentials_from_elements_at_0_K_eV": {"Ba": -0.38}, "in_equilibrium_with": ["solid BaF₂ from the Materials Project", "solid Ba₂₀As₁₃ from the Materials Project", "solid Ba₂Mg₁₇ from the Materials Project"], "adds_to_formation_energy_eV": 2.32}}, "ground_state": {"method": "r²SCAN", "program": "our DFT code", "energy_above_hull_meV_per_atom": 0, "magnetic_order": "none"}, "notes_on_the_results": {"notes": ["Aligned by the mean electrostatic potential, HSE06's valence-band top lies 0.24 eV below r²SCAN's, and its conduction-band bottom 0.02 eV above r²SCAN's, whose gap is 1.93 eV with the supercell's settings. Unless it is said below, a deep level stays put while those edges move, so its depth changes by that edge's shift.", "The level (−1/−2) isn't settled: at a charge of −1, no state was found that holds its hole, but with a calculated band mass of 1.1 free-electron masses that would be bound too tightly for a hydrogen-like model. It isn't known whether the defect can turn positive.", "At a charge of −2, its 4 nearest F (at first 2.65 Å away) move about 0.35 Å outwards.", "At a charge of +2 it or the atoms near it can rearrange, but the best such structure that was found misses being stable by 0.64 eV where it comes nearest: one As atom nearby moves 2.7 Å towards the site, and then has 4 Mg at 2.57 to 3.11 Å and 2 As at 2.65 to 2.80 Å.", "These further numbers aren't settled. With a calculated band mass of 1.1 free-electron masses, a hydrogen-like model would bind the hole at a charge of −1 by roughly 0.34 eV, though it doesn't hold for so tight an orbit.", "With the Fermi level at the valence-band top, Mg on Ba's site and a distant vacancy of Mg together cost 1.4 eV less, so there this vacancy may turn into such a pair. Whether a charge more positive than −1 is stable isn't known, since that turns on an energy that this method can't give.", "These numbers aren't settled, and are only for information. With the Fermi level at the valence-band top, the formation energy came out at 4.80 eV at a charge of +2, 5.51 eV at +1, 4.16 eV or less at 0 and 4.25 eV or less at −1. A bound isn't a run's energy, but that of the next charge with a weakly bound carrier added."], "on_the_method": {"known_error": "This sort of defect wasn't checked systematically, but donors' levels deeper than 0.1 eV were 0.4 eV from measured ones on average, and anion vacancies' 0.6 eV; formation energies were 0.5 eV off for Schottky and Frenkel pairs, nearly all in halides, and a like calculation of neutral oxygen vacancies was 0.8 eV off."}}, "run_times": {"this_property": ["Our DFT code, r²SCAN single point (8 atoms, 64 k-points): 8 s on 4 vCPUs (AMD EPYC).", "Our DFT code, HSE06 single point (8 atoms, 64 k-points): 23 s on 16 vCPUs (AMD EPYC).", "Our DFT code, r²SCAN single point with band energies (8 atoms, 147 k-points, bands at 4 k-points): 8 s on 4 vCPUs (AMD EPYC).", "Our DFT code, r²SCAN DFPT Γ-point phonons, permittivity and Born charges with their ground state (8 atoms, 72 k-points, further k-points of its own for the field's response): 32 s on 16 vCPUs (AMD EPYC).", "pydefect, finite-size charge corrections, 16 runs: 2 to 4 s each on 4 vCPUs (AMD EPYC), summing to 50 s.", "Its runs, timed or not, include those on the perfect crystal, and any on an element, but not those behind its hull of competing phases."]}}